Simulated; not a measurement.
{"formula": "Sc5S6", "space_group": "C2/m", "property": "dilute substitutional solute", "of": {"solute": "Al"}, "method": {"name": "r²SCAN supercell, relaxed in a fixed cell and corrected for its strain", "program": "dft", "known_error": "In pure non-magnetic metals, plain r²SCAN missed 22 measured heats of solution by 0.13 eV on average and up to 0.5, 32 changes of volume by 0.6 Å³ and up to 3.8, with transition metals' the worst, and 18 bindings with a vacancy by 0.07 eV and up to 0.2, and all three heats at saturation were 0.3 to 0.7 eV too high; no compound was checked."}, "notes": ["One atom of Al took the place of one of Sc or S in a supercell of 55 atoms that repeats every 10.4 Å, and the atoms were relaxed in the fixed cell. Each of five unlike sites was calculated.", "An element's sites are numbered in the order in which the structure lists them."], "structure": {"cell": {"a": 6.364, "b": 11.001, "c": 6.349, "beta": 109.54}, "sites": [["Sc", "2a", 0, 0, 0], ["Sc", "4g", 0, 0.3371, 0], ["Sc", "4h", 0, 0.1655, 0.5], ["S", "4i", 0.2494, 0, 0.7471], ["S", "8j", 0.2488, 0.1674, 0.2485]], "relaxed_in": "r²SCAN", "starting_structure": "a calculated one from the Alexandria database"}, "values": {"replaces": "Sc", "site": ["Sc", "2a", 0, 0, 0], "heat_of_solution_from_its_element_eV": 1.02, "chemical_potential_of_the_replaced_atom_for_that_heat_from_its_element_eV": -2.12, "heat_of_solution_at_saturation_eV": 1.02, "change_of_volume_Å3_per_solute_atom": -3.5}, "ground_state": {"method": "r²SCAN", "program": "dft", "energy_above_hull_meV_per_atom": 0, "magnetic_order": "none"}, "notes_on_the_results": {"notes": ["Its heat of solution on Sc1 is 1.02 eV, counted from fcc Al (space group Fm-3m). That is for the growth of the host that favours the solute most, with a chemical potential, counted from the element at 0 K, of −2.12 eV for Sc, in equilibrium with solid Sc₃S₄ (structure by analogy). The heat would be 1.06 eV on Sc2, 1.38 eV on Sc3, 1.90 eV on S1 and 1.99 eV on S2, in the growth that favours each. So those differences needn't be site preferences. The Al prefers the site of Sc1 to that of S1 by 1.69 eV where the host is grown poorest in Sc, and the site of S1 to that of Sc1 by 0.10 eV where it is poorest in S. None of the compounds of Al that were calculated would form first in that growth, so the heat at saturation is the same. The higher the heat at saturation, the less dissolves.", "With the Al on Sc1, relaxing moves the nearest atoms: 6 S by 0.09 to 0.21 Å inwards. The Al stays on the site, and as nearest neighbours has 6 S at 2.39 to 2.50 Å. By the cell's stress and the host's bulk modulus, each atom of Al would shrink the crystal by 3.5 Å³, or 18% of a mean atom's volume. This state has no moments, and no run started with one on the solute.", "On Sc2 the Al would change the volume by −3.6 Å³, and has 6 S at 2.40 to 2.51 Å. On Sc3 it would change the volume by −3.6 Å³, and has 6 S at 2.46 to 2.50 Å. On S1 it would change the volume by +6.3 Å³, and has 5 Sc at 2.69 to 2.84 Å. On S2 it would change the volume by +6.3 Å³, and has 5 Sc at 2.68 to 2.85 Å.", "No site between the atoms was calculated. Each cell was relaxed again after the Al had been pushed 0.3 Å off its place, so that no symmetry could hold it. That gained no more than 0.02 eV. A lower form may still have been missed. Zero-point motion and the entropy of vibrations are left out."]}, "run_times": {"this_property": ["Choice of a supercell: 3 s on 16 vCPUs (AMD EPYC).", "r²SCAN single point, 13 runs: from 17 s (11 atoms, 720 k-points) to 3.9 min (55 atoms, 144 k-points) on 16 vCPUs, summing to 21 min.", "r²SCAN relaxation in a fixed cell, 15 runs (55 atoms, 18 k-points): from 29 s (4 steps) to 2.5 min (6 steps) on 16 vCPUs (Intel Xeon), summing to 18 min.", "Together these used 10 vCPU-hours.", "Its runs, timed or not, include those on the perfect crystal, but not any shared ones behind its elements' energies and its competing phases."]}}